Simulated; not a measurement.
{"series": "Scattering at the faces of CoSi2 (fluorite), with a thin quenched layer of Al2O3", "what_changes": "the face", "about": "These values are gathered from the members' own records, and the series may have further members that aren't given here. A pair of members is compared in the methods that have both. The methods disagree on it if two put it in opposite orders, each by more than any stated margin, and it's otherwise too close to tell if one is within that margin. Signs are counted likewise. A percentage is null where the mean size is within the margin. Agreement between methods doesn't show that they're right.", "quantities": [{"quantity": "drift_lost", "methods_and_checks": ["Plane-wave PAW DFT in the DFT code gave the probabilities with which the face reflects each Bloch state at the Fermi level of a half-infinite crystal into each other one. Boltzmann's equation then gave what that costs a current along the face, with the crystal's own band velocities and one mean free path for all states. Nothing is fitted. Structures were relaxed in r²SCAN (with rVV10 under a sheet), in cells about 1 nm wide, but for steps and ordered layers. A learned potential first relaxed any defects and roughness, and annealed or melted any cover that was laid at random, which may have ordered. All methods share those structures. Faces and their endings were chosen by their geometry, and not by their energies. drift_lost is 0 for a face that keeps every electron's velocity along it, and 1 for a diffuse one, and it passes 1 where electrons are turned back. One minus it is the specularity that gives a thick film the same resistivity under Fuchs' boundary condition on this crystal's own Fermi surface. That isn't the one that the free-electron formula would fit, nor the share that keeps its wavevector. The added resistivity times the thickness is for one such face on a film that is much thicker than the mean free path, and doesn't depend on that path. Both are means over the current's directions in the face, unless one is named. A point defect's cross-section is the rise in drift_lost over the flat bare face's, times the area for each defect. The atoms are frozen. Left out are roughness on scales beyond the cell, any conduction by surface states or by a covering layer itself, collisions while an electron lingers at the face, and a thin film's own quantised bands. This method missed its lab check. The main method differed from 14 measured rises in resistivity of thin single-crystal films, of 6 elemental metals, by a factor of 1.8 on average (all too low), with a guessed roughness or cover and the other face diffuse. In the one magnet it was over fourfold too low. It differed from 12 measured effects of covering or roughening a face by a factor of 2.0 on average, and on differences between one metal's covers did hardly better than predicting none. Nearly all of those measurements are from one laboratory. No compound has a firm check. Earlier calculations of scattering at faces missed too. For adsorbates in eight small cells, a cutoff of 570 eV, a thicker slab and a denser self-consistent mesh each moved drift_lost by at most 1.5%, four times the summed k-points by at most 3% (but one bare face's by 7%), and a deeper and finer relaxation by at most 6%. Cells 1.5 times as wide moved it by at most 3% for four rough faces and by +13% for an oxidised one, and raised four lone adsorbates' cross-sections by 0 to 23%. A smearing of 0.2 eV can itself change a face's reflections. Quantum wave packets, in tight-binding models fitted to DFT, were run on wide unrelaxed films 4 to 10 nm thick, with a lifetime of 15 fs. Their rise over the bulk's resistivity was the following multiple of this model's for the same finite film: 1.07 to 1.4 for rough Cu(111) and Cu(100), 1.4 to 1.6 for rough Rh(111), 1.6 to 2.4 for rough Mo(100), 0.8 to 0.9 for flat Cu(111), 1.2 to 1.3 for flat Rh(111), and 1.6 to 1.9 for flat Mo(100). On flat Cu(100) they gave a rise of 2 to 4%, where this model gives under 0.5%."], "members": [{"member": "CoSi2(111), ending in Si that lies 0.77 Å above the next layer, of Co", "r²SCAN": 0.828, "PBEsol": 0.826, "LAK": 0.829}, {"member": "CoSi2(100), ending in Si", "note": "In this cell the flat bare face is reconstructed, with its outermost atoms 0.23 Å rms off the crystal's period. It may differ in another cell or when warm.", "r²SCAN": 0.675, "PBEsol": 0.707, "LAK": 0.656}, {"member": "CoSi2(110)", "note": "In this cell the flat bare face is reconstructed, with its outermost atoms 0.06 Å rms off the crystal's period. It may differ in another cell or when warm. Its two samples' drift_lost differs by 0.20.", "r²SCAN": 0.788, "PBEsol": 0.802, "LAK": 0.792}], "agreement": {"margin": 0.02, "all methods": {"on_each_member's_sign": {"agree": 3, "disagree": 0}, "on_each_pair's_order": {"agree": 3, "disagree": 0}}, "PBEsol against r²SCAN": {"on_each_member's_sign": {"agree": 3, "disagree": 0}, "on_each_pair's_order": {"agree": 3, "disagree": 0}, "mean_difference": 0.0147, "mean_absolute_difference_as_percent_of_the_mean_size": 2.1, "mean_absolute_difference_in_changes_between_members_as_percent_of_their_mean_size": 22.2}, "LAK against r²SCAN": {"on_each_member's_sign": {"agree": 3, "disagree": 0}, "on_each_pair's_order": {"agree": 3, "disagree": 0}, "mean_difference": -0.00467, "mean_absolute_difference_as_percent_of_the_mean_size": 1.0, "mean_absolute_difference_in_changes_between_members_as_percent_of_their_mean_size": 15.0}}}, {"quantity": "one face's added resistivity times the film's thickness, in µΩ cm nm", "methods_and_checks": ["Plane-wave PAW DFT in the DFT code gave the probabilities with which the face reflects each Bloch state at the Fermi level of a half-infinite crystal into each other one. Boltzmann's equation then gave what that costs a current along the face, with the crystal's own band velocities and one mean free path for all states. Nothing is fitted. Structures were relaxed in r²SCAN (with rVV10 under a sheet), in cells about 1 nm wide, but for steps and ordered layers. A learned potential first relaxed any defects and roughness, and annealed or melted any cover that was laid at random, which may have ordered. All methods share those structures. Faces and their endings were chosen by their geometry, and not by their energies. drift_lost is 0 for a face that keeps every electron's velocity along it, and 1 for a diffuse one, and it passes 1 where electrons are turned back. One minus it is the specularity that gives a thick film the same resistivity under Fuchs' boundary condition on this crystal's own Fermi surface. That isn't the one that the free-electron formula would fit, nor the share that keeps its wavevector. The added resistivity times the thickness is for one such face on a film that is much thicker than the mean free path, and doesn't depend on that path. Both are means over the current's directions in the face, unless one is named. A point defect's cross-section is the rise in drift_lost over the flat bare face's, times the area for each defect. The atoms are frozen. Left out are roughness on scales beyond the cell, any conduction by surface states or by a covering layer itself, collisions while an electron lingers at the face, and a thin film's own quantised bands. This method missed its lab check. The main method differed from 14 measured rises in resistivity of thin single-crystal films, of 6 elemental metals, by a factor of 1.8 on average (all too low), with a guessed roughness or cover and the other face diffuse. In the one magnet it was over fourfold too low. It differed from 12 measured effects of covering or roughening a face by a factor of 2.0 on average, and on differences between one metal's covers did hardly better than predicting none. Nearly all of those measurements are from one laboratory. No compound has a firm check. Earlier calculations of scattering at faces missed too. For adsorbates in eight small cells, a cutoff of 570 eV, a thicker slab and a denser self-consistent mesh each moved drift_lost by at most 1.5%, four times the summed k-points by at most 3% (but one bare face's by 7%), and a deeper and finer relaxation by at most 6%. Cells 1.5 times as wide moved it by at most 3% for four rough faces and by +13% for an oxidised one, and raised four lone adsorbates' cross-sections by 0 to 23%. A smearing of 0.2 eV can itself change a face's reflections. Quantum wave packets, in tight-binding models fitted to DFT, were run on wide unrelaxed films 4 to 10 nm thick, with a lifetime of 15 fs. Their rise over the bulk's resistivity was the following multiple of this model's for the same finite film: 1.07 to 1.4 for rough Cu(111) and Cu(100), 1.4 to 1.6 for rough Rh(111), 1.6 to 2.4 for rough Mo(100), 0.8 to 0.9 for flat Cu(111), 1.2 to 1.3 for flat Rh(111), and 1.6 to 1.9 for flat Mo(100). On flat Cu(100) they gave a rise of 2 to 4%, where this model gives under 0.5%."], "members": [{"member": "CoSi2(111), ending in Si that lies 0.77 Å above the next layer, of Co", "r²SCAN": 15.63, "PBEsol": 15.36, "LAK": 15.79}, {"member": "CoSi2(100), ending in Si", "note": "In this cell the flat bare face is reconstructed, with its outermost atoms 0.23 Å rms off the crystal's period. It may differ in another cell or when warm.", "r²SCAN": 11.06, "PBEsol": 11.69, "LAK": 10.68}, {"member": "CoSi2(110)", "note": "In this cell the flat bare face is reconstructed, with its outermost atoms 0.06 Å rms off the crystal's period. It may differ in another cell or when warm. Its two samples' drift_lost differs by 0.20.", "r²SCAN": 13.67, "PBEsol": 13.6, "LAK": 13.92}], "agreement": {"margin": 0.3, "all methods": {"on_each_member's_sign": {"agree": 3, "disagree": 0}, "on_each_pair's_order": {"agree": 3, "disagree": 0}}, "PBEsol against r²SCAN": {"on_each_member's_sign": {"agree": 3, "disagree": 0}, "on_each_pair's_order": {"agree": 3, "disagree": 0}, "mean_difference": 0.0967, "mean_absolute_difference_as_percent_of_the_mean_size": 2.4, "mean_absolute_difference_in_changes_between_members_as_percent_of_their_mean_size": 19.7}, "LAK against r²SCAN": {"on_each_member's_sign": {"agree": 3, "disagree": 0}, "on_each_pair's_order": {"agree": 3, "disagree": 0}, "mean_difference": 0.01, "mean_absolute_difference_as_percent_of_the_mean_size": 2.0, "mean_absolute_difference_in_changes_between_members_as_percent_of_their_mean_size": 13.8}}}]}